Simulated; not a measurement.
{"formula": "CsLa(SO4)2", "space_group": "P2_1/c", "property": "band gap", "method": {"name": "HSE06, without phonons or spin–orbit coupling, but for the values that name the coupling", "program": "dft"}, "notes": ["Coordinates of k are in the reciprocal axes of the conventional cell."], "values": {"band_gap_eV": 7.62, "gap_type": "direct", "valence_top_at": "zone-boundary point k = (0.5, 0, 0)", "conduction_bottom_at": "zone-boundary point k = (0.5, 0, 0)", "least_direct_gap_eV": 7.62, "band_gap_with_spin_orbit_eV": 7.53}, "structure": {"cell": {"a": 7.975, "b": 5.522, "c": 18.755, "beta": 113.56}, "sites": [["Cs", "4e", 0.0221, 0.2309, 0.3849], ["La", "4e", 0.4944, 0.687, 0.3632], ["S", "4e", 0.2965, 0.2336, 0.2535], ["S", "4e", 0.3483, 0.7566, 0.5213], ["O", "4e", 0.215, 0.0552, 0.7766], ["O", "4e", 0.2222, 0.2113, 0.1679], ["O", "4e", 0.2394, 0.5625, 0.5374], ["O", "4e", 0.264, 0.0095, 0.2886], ["O", "4e", 0.3, 0.7208, 0.9369], ["O", "4e", 0.3112, 0.5083, 0.0506], ["O", "4e", 0.457, 0.1882, 0.9369], ["O", "4e", 0.4981, 0.2185, 0.7809]], "relaxed_in": "r²SCAN", "starting_structure": "a measured one from the Crystallography Open Database"}, "ground_state": {"method": "r²SCAN", "program": "dft", "energy_above_hull_meV_per_atom": 0, "band_gap_eV": 5.28, "magnetic_order": "none"}, "notes_on_the_results": {"notes": ["The valence bands are as high at Γ, to within 0.01 eV.", "The gap with spin–orbit coupling is HSE06's, less the 0.09 eV that the coupling takes from the gap in r²SCAN on this structure."], "on_the_method": {"known_error": "In our tests on 19 crystals other than halides to which it gave over 6 eV, HSE06 missed the measured gap, mostly an edge of absorption, by 0.65 eV on average, and was usually too narrow."}}, "run_times": {"this_property": ["HSE06 single point with band energies (48 atoms, 8 k-points, bands at 8 k-points): 42 s on 32 vCPUs (AMD EPYC).", "r²SCAN+SOC single point with band energies (48 atoms, 12 k-points, with a search for the band edges over many further k-points): 39 s on 16 vCPUs (AMD EPYC).", "Together these used 33 vCPU-minutes.", "Of these, the runs added for a study of the band edges with spin–orbit coupling (methods run: r²SCAN+SOC) used 10 vCPU-minutes.", "A calculation may also rest on runs that weren't added for it."]}}